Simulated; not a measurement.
{"title": "Selective deposition: the packing of a layer of PhPO₃H₂ [phenylphosphonic acid] on bare W(110)", "series": [{"series": "Selective deposition: a layer of PhPO₃H₂ [phenylphosphonic acid] on each surface", "what_changes": "the surface"}, {"series": "Selective deposition: a layer of each inhibitor on bare W(110)", "what_changes": "the inhibitor"}], "layer": "a layer of PC₆H₆O₃ from PhPO₃H₂, held by C–W and O–W bonds", "equation": "PhPO₃H₂ → PC₆H₆O₃* + ½ H₂", "notation": "A star marks what is bound to the surface.", "method": {"slab": "The slab was cut from the bulk crystal, with 4 atomic layers. The lowest 2 are held at the bulk's places. Its pattern was then repeated in a wider cell. For this record DFT relaxed all but the 42 held atoms of the slab's 84 (W₈₄), in a periodic cell of 12.94 by 12.94 Å at 118° (1.48 nm²) that is 27.5 Å high.", "dft": "Plane-wave PAW DFT, with a cutoff of 540 eV (around which the plane waves fade out), a 2×2 mesh of k-points shifted from Γ by 0.5 and 0.5 of a step, Gaussian smearing of 0.2 eV and a dipole correction. Each gas is one molecule in a box, at the same cutoff. Structures were converged on r²SCAN+rVV10's own forces, nearly always to 0.04 eV/Å, and to 0.1 unless a doubt says otherwise, by our optimiser, in which a learned potential only chooses the next point. Each energy is then a single point with a search for lower electronic states, magnetic ones included. The values in optB88-vdW, rev-vdW-DF2 and RPBE are such single points on r²SCAN+rVV10's structures, and not those methods' own minima or saddles. RPBE has no dispersion term, so can put a state that dispersion binds, as it does a large adsorbed molecule, far too high.", "form": "Its form is the product of a first reaction on the clean face: scission of its O–H bond. Our rule on r²SCAN+rVV10's rates picked it as the likeliest to last, of the forms that were calculated. The hydrogen that it leaves on the face is taken to go as H₂, with no barrier calculated. The fragment may well go on to lose more, which this layer leaves out.", "search": "Molecules were added one at a time, from 405 starts in all, which the potential PET-MAD (PET-MAD-S 1.6, learned from r²SCAN without spin), with D3(BJ) added, relaxed and ranked. The molecules could change their sites, and evenly spaced starts were tried too. The best were also annealed from 450 K with a second learned potential. At each listed coverage DFT took a few steps from the best few of each search, and relaxed the lowest. A lower packing may exist.", "warnings": "The optimiser's points go through the program's interface for dynamics, which can warn of a trajectory's energy whenever the search jumps to an unrelated structure. A real change of electronic state at a given structure shows against its single point, and is then listed as a doubt."}, "known_errors": ["This method's transition states missed our check against measurements: r²SCAN+rVV10 put 18 of 19, mostly of small molecules on silicon and metals, lower against the gas than experiments do, and was off by 0.38 eV on average (76% of their mean size, or 3.7 decades in a rate at 250 °C), and rev-vdW-DF2 by 0.30 eV (59%). A second check judged r²SCAN+rVV10's mean errors by pass marks that we fixed beforehand. Its measurements are mostly of small molecules, and its desorptions mostly of weakly bound ones, near 200 K. The 55 free-energy barriers to desorption from metals were 22% off, mostly too high, which passes, but is no better than guessing one value for all (rev-vdW-DF2 was 30% off, mostly too low, and misses). Without Au and Ag r²SCAN+rVV10's error is 32%, which would miss. The 31 on bare oxides and graphite were 18% off, which passes (rev-vdW-DF2 was 29% off, and misses). The 20 prefactors of desorption were 1.5 decades off, mostly too high, which only just passes, but is no better than guessing one value for all. The 16 free-energy barriers to a first reaction on metals were 26% off, mostly too low, which misses (rev-vdW-DF2 was 26% off, mostly too low, and misses). The 14 free-energy barriers to a layer's decomposition on metals were 51% off, mostly too high, which misses, and is no better than guessing one value for all (rev-vdW-DF2 was 50% off, and misses). The worst was four times too high, in a perfect layer that left its fragments no free site, and 3 more layers gave no value. The 10 chances that a precursor reacts at a collision were 4.2 decades off, too high in 8, which misses, and is no better than guessing one value for all (rev-vdW-DF2 was 4.0 decades off, too high in 8, and misses). About half of those references are our estimates from the dose that saturates a face, whereas the calculation is for its best site. The 12 chances that H₂ or CH₄ reacts at a collision with a metal were 1.6 decades off, too high in 12, which passes (rev-vdW-DF2 was 1.0 decades off, too high in 10, and passes). The 43 full layers' densities were 27% off, which misses. On metals the outcome was right for 42 of 43 molecules that react on heating, and 18 of 27 that leave whole, which misses. Another 5 of its slowest cases hadn't ended. No rate was checked for a precursor of Mo, Ru or Hf, on a native oxide, or for any precursor on a layer.", "Of 30 random early layers that were searched again, twice as hard and from another seed, 28 (nine on conductors) were compared in r²SCAN+rVV10, as the other two had since been given another form. The full layer's count changed in 10 (36%), by one molecule in seven and by two in three, so its density is rough. At the same coverage the mean energy of adding moved by 0.05 eV on average (4% of its mean size), either way. The first molecule's moved by over 0.1 eV in five, and by 0.69 eV (32%) at most.", "Every molecule takes one form, that of the first on the clean face, and counts only if it lies about as close to the face as that. Later reactions, such as further bonds to the face or cross-links, are left out, as are the barriers to adding each molecule. The cell holds a whole number of molecules, so the density comes in steps of 0.67 per nm². A real layer has disorder and gaps that so small a cell can't show.", "Energies are electronic ones, extrapolated to no smearing, with no zero-point, thermal or entropy terms and no spin–orbit coupling. They hold for this slab and coverage, and the slab's size wasn't varied for this case.", "These are calculated steps on ideal slabs, and no forecast of whether or where a film grows, even where the methods agree. A rule that we built on such steps called 22 of 50 published cases of selective deposition rightly (44%), where always saying “no selectivity” gets 25."], "coverages": {"about": "An energy of adding is the equation's, for each molecule that was added since the row before, and is negative where that is favourable. Heights are those of each molecule's top atom above the clean face's four highest heavy atoms. The hidden share and the widest opening (a circle's diameter) are of the molecules' van der Waals spheres, seen from straight above. The spacing is the mean distance to the nearest molecule's foot. Charges are Bader's, for each molecule's largest fragment. All but the energies are r²SCAN+rVV10's.", "in_order": [{"molecules": 0, "per_nm2": 0.0, "dipole_e_Å": 0.07, "work_function_eV": 4.96}, {"molecules": 1, "per_nm2": 0.7, "energy_of_adding_eV": {"r²SCAN+rVV10": -5.32, "rev-vdW-DF2": -4.81, "optB88-vdW": -4.61, "RPBE": -2.5}, "bonds_to_the_face": {"O–W": {"for_each_molecule": 2.0, "mean_Å": 2.07}, "P–W": {"for_each_molecule": 1.0, "mean_Å": 3.07}, "C–W": {"for_each_molecule": 10.0, "mean_Å": 2.44}}, "heights_Å": [4.6], "spacing_Å": 12.9, "hidden_share": 0.31, "widest_opening_Å": 7.0, "charge_e": -1.95, "dipole_e_Å": 0.73, "work_function_eV": 4.16}, {"molecules": 2, "per_nm2": 1.3, "bonds_to_the_face": {"O–W": {"for_each_molecule": 2.0, "mean_Å": 2.1}, "P–W": {"for_each_molecule": 1.0, "mean_Å": 3.06}, "C–W": {"for_each_molecule": 10.0, "mean_Å": 2.44}}, "heights_Å": [4.6, 4.6], "spacing_Å": 6.3, "hidden_share": 0.62, "widest_opening_Å": 6.1, "charge_e": -2.01, "dipole_e_Å": 1.05, "work_function_eV": 3.77}, {"molecules": 3, "per_nm2": 2.0, "is": "the full layer", "bonds_to_the_face": {"O–W": {"for_each_molecule": 2.0, "mean_Å": 2.12}, "P–W": {"for_each_molecule": 1.0, "mean_Å": 3.07}, "C–W": {"for_each_molecule": 9.7, "mean_Å": 2.43}}, "heights_Å": [4.5, 4.5, 4.7], "spacing_Å": 6.5, "hidden_share": 0.9, "widest_opening_Å": 2.0, "charge_e": -2.0, "dipole_e_Å": 1.23, "work_function_eV": 3.54}, {"molecules": 4, "per_nm2": 2.7, "is": "one more than the full layer", "bonds_to_the_face": {"O–W": {"for_each_molecule": 2.0, "mean_Å": 2.18}, "P–W": {"for_each_molecule": 0.5, "mean_Å": 3.09}, "C–W": {"for_each_molecule": 7.5, "mean_Å": 2.43}}, "heights_Å": [4.5, 4.7, 4.7, 7.6], "spacing_Å": 4.4, "hidden_share": 0.97, "widest_opening_Å": 0.8, "charge_e": -1.64, "dipole_e_Å": 1.2, "work_function_eV": 3.58}]}, "full_layer": {"criterion": "By our own criterion the layer is full once further molecules would each gain over 2.0 eV less than the first, on average. That is, roughly and within bounds of our own, how much more weakly a molecule could bind and still be taken up and stay at 200 °C.", "molecules": 3, "per_nm2": 2.0, "count_by_each_method_among_the_listed_coverages": {"r²SCAN+rVV10": 3, "rev-vdW-DF2": 3, "optB88-vdW": 3, "RPBE": 3}}, "values": [{"quantity": "the energy of adding the first molecule", "eV": {"r²SCAN+rVV10": -5.32, "rev-vdW-DF2": -4.81, "optB88-vdW": -4.61, "RPBE": -2.5}, "agreement": "The slab's 3 methods with dispersion agree on the sign, and span 0.71 eV, or 13% of r²SCAN+rVV10's value. RPBE, without dispersion, has the same sign as r²SCAN+rVV10."}, {"quantity": "the mean energy of adding a molecule, up to the full layer", "eV": {"r²SCAN+rVV10": -5.26, "rev-vdW-DF2": -4.73, "optB88-vdW": -4.55, "RPBE": -2.13}, "agreement": "The slab's 3 methods with dispersion agree on the sign, and span 0.71 eV, or 13% of r²SCAN+rVV10's value. RPBE, without dispersion, has the same sign as r²SCAN+rVV10."}], "notes": ["On a 3×3 mesh of k-points, r²SCAN+rVV10 moves the first molecule's energy by -0.06 eV (1%).", "On a 3×3 mesh of k-points, r²SCAN+rVV10 moves the full layer's mean energy by -0.01 eV (0%)."], "structure": {"about": "The full layer as r²SCAN+rVV10 relaxed it, in Å, without the hydrogens on carbon. The vacuum lies along +z.", "cell_in_the_plane": [[12.94, 0.0], [-5.99, 11.47]], "molecules": ["O 7.71 -2.00 14.84; P 6.88 -0.80 15.30; O 6.83 -1.02 16.89; O 5.41 -0.69 14.85; C 7.71 0.67 14.84; C 7.03 1.97 14.70; C 7.76 3.21 14.85; C 9.21 3.15 14.62; C 9.93 1.91 14.88; C 9.17 0.70 14.82; H 6.10 -0.53 17.29", "O 2.28 1.25 14.82; P 1.48 2.48 15.29; O 1.39 2.36 16.88; O 0.02 2.65 14.81; C 2.33 3.93 14.85; C 1.63 5.21 14.71; C 2.34 6.46 14.87; C 3.78 6.43 14.64; C 4.54 5.19 14.87; C 3.80 3.96 14.76; H 0.95 1.55 17.16", "O -8.15 9.71 14.79; P -6.74 10.05 15.28; O -6.84 10.10 16.88; O -6.22 11.40 14.81; C -5.51 8.89 14.84; C -4.14 9.43 14.78; C -3.02 8.54 14.86; C -3.20 7.12 14.95; C -4.53 6.58 14.77; C -5.70 7.45 14.76; H -7.75 10.19 17.18"], "atoms_of_the_face_that_they_are_bonded_to": "W 2.31 3.82 12.68; W 2.13 6.56 12.71; W -0.79 10.89 12.75; W 4.83 4.92 12.71; W 4.62 7.63 12.59; W 1.89 9.27 12.75; W 7.68 0.55 12.68; W 7.52 3.30 12.70; W 7.35 6.03 12.69; W 4.45 10.31 12.67; W 10.19 1.64 12.70; W 10.05 4.35 12.60; W -3.05 7.05 12.76; W 7.16 8.74 12.65; W -0.03 0.02 12.70; W -0.22 2.71 12.75; W -3.24 9.81 12.66; W 2.48 1.07 12.76"}, "run_times": ["search for a layer's packing with the learned potential PET-MAD and D3(BJ), 9 runs (100 to 228 atoms): 269 to 1,570 s each on 32 vCPUs (AMD EPYC).", "r²SCAN+rVV10 relaxation, with the learned potential PET-MAD choosing the steps, 3 runs (84 to 116 atoms): 121 to 824 s each on 16 vCPUs (AMD EPYC, Intel Xeon).", "r²SCAN+rVV10 single point, with a search for lower electronic states, 11 runs (84 to 212 atoms): 757 to 2,356 s each on 16 vCPUs (AMD EPYC, Intel Xeon).", "anneals by molecular dynamics, and relaxations with a learned potential, and not DFT, 8 runs (100 to 212 atoms): 114 to 168 s each on one shared H100.", "r²SCAN+rVV10 start of a relaxation, with the learned potential PET-MAD choosing the steps, 40 runs (100 to 212 atoms): 89 to 853 s each on 16 vCPUs (AMD EPYC, Intel Xeon).", "r²SCAN+rVV10 relaxation of a molecule in the DFT code, with the learned potential PET-MAD choosing the steps, 2 runs (2 to 17 atoms): 11 to 45 s each on 8 vCPUs (AMD EPYC, Intel Xeon).", "r²SCAN+rVV10 single point of a molecule in the DFT code, with a search for lower electronic states, 2 runs (2 to 17 atoms): 20 to 147 s each on 8 vCPUs (AMD EPYC, Intel Xeon).", "search for a layer's weakest molecule with the learned potential PET-MAD and D3(BJ) (132 atoms): 33 s on 16 vCPUs (AMD EPYC).", "rev-vdW-DF2 single point, with a search for lower electronic states, 6 runs (84 to 148 atoms): 432 to 1,350 s each on 16 vCPUs (AMD EPYC, Intel Xeon).", "optB88-vdW single point, with a search for lower electronic states, 6 runs (84 to 148 atoms): 527 to 1,227 s each on 16 vCPUs (AMD EPYC, Intel Xeon).", "RPBE single point, with a search for lower electronic states, 6 runs (84 to 148 atoms): 494 to 1,698 s each on 16 vCPUs (AMD EPYC, Intel Xeon).", "rev-vdW-DF2 single point of a molecule in the DFT code, with a search for lower electronic states, 2 runs (2 to 17 atoms): 18 to 35 s each on 8 vCPUs (AMD EPYC).", "optB88-vdW single point of a molecule in the DFT code, with a search for lower electronic states, 2 runs (2 to 17 atoms): 16 to 66 s each on 8 vCPUs (AMD EPYC, Intel Xeon).", "RPBE single point of a molecule in the DFT code, with a search for lower electronic states, 2 runs (2 to 17 atoms): 9 to 80 s each on 8 vCPUs (AMD EPYC, Intel Xeon).", "r²SCAN+rVV10 single point, with a search for lower electronic states, 3 runs (84 to 132 atoms): 728 to 768 s each on 32 vCPUs (AMD EPYC)."]}